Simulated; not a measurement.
{"formula": "ZnCoF6", "space_group": "P-31c", "property": "band gap", "method": {"name": "HSE06, without phonons or spin–orbit coupling", "program": "dft", "known_error": "In our tests on 44 magnetic insulators of 3d metals, HSE06 missed the measured gap, mostly an edge of absorption, by 0.7 eV on average, and was usually too wide."}, "notes": ["Whether the gap is direct is judged in the zone of the magnetic cell, which is twice as large as the crystal's primitive cell and folds its bands.", "Excitations within a partly filled d shell can absorb light far below this gap.", "The remaining notes are on the crystal's structure and ground state.", "r²SCAN+U can choose the wrong magnetic order, or give one to a crystal that really has none."], "caution": "The crystal's structure or ground state is in some doubt; see the notes after the results.", "values": {"band_gap_eV": 3.59, "gap_type": "direct", "least_direct_gap_eV": 3.59, "sizes_of_the_largest_moments_within_atomic_spheres_μB": {"Co": 0.93}}, "structure": {"cell": {"a": 4.791, "c": 8.86}, "sites": [["Zn", "2c", "1/3", "2/3", 0.25], ["Co", "2b", 0, 0, 0], ["F", "12i", 0.0108, 0.3113, 0.1162]], "relaxed_in": "r²SCAN+U (U = 2.3 eV on Co)", "starting_structure": "a calculated one from the Alexandria database"}, "ground_state": {"method": "r²SCAN+U", "program": "dft", "energy_above_hull_meV_per_atom": 9, "band_gap_eV": 2.01, "magnetic_order": "antiferromagnetic"}, "notes_on_the_results": {"notes": ["The remaining notes are on the crystal's structure and ground state.", "The crystal lies 9 meV per atom above another structure of this formula, one from the Materials Project in space group R-3."]}, "run_times": {"this_property": ["HSE06 single point with band energies (32 atoms, 24 k-points, bands at 3 k-points, spin-polarised): 6.6 min on 16 vCPUs (AMD EPYC)."]}}